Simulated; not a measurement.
{"formula": "La2FeSn4", "space_group": "Amm2", "property": "electric field gradients and quadrupole couplings", "method": {"name": "r²SCAN", "program": "dft", "known_error": "In our tests on 74 crystals, none a known magnet or with a U, 83 quadrupole couplings lay typically 10% from the measured ones, but small ones can be far off, and in four salts with nearly degenerate d orbitals Fe's Mössbauer splittings were mostly 1.6 to 3 times too large."}, "notes": ["The gradients are for atoms at rest. Vzz is the tensor's principal value of largest size. A coupling is the size of eQVzz/h, for the isotope's tabulated quadrupole moment Q (Stone, IAEA, INDC(NDS)-0833, 2021). A site's number counts its element's sites in the structure's order.", "Spin–orbit coupling is left out, which can move the gradients at and beside Sn. In our tests it moved some heavy elements' by next to nothing, and Bi's in Bi₂Se₃ by over half.", "The gradients are those of the magnetic state, whose order, uneven filling of the orbitals or slight distortion can give a site a gradient or an asymmetry that the structure's symmetry forbids. Where it makes a site's atoms differ, the largest is given. An NQR line leaves out the hyperfine field of that order, which would split it.", "The remaining notes are on the crystal's structure and ground state.", "r²SCAN puts the magnetic metals Cr, Fe and Co too low in energy beside many of their compounds, so one that has been made can seem unstable, most of all where that element is among its competing phases.", "r²SCAN can give a metal moments that are too large, or that the real one lacks, and can choose the wrong order."], "caution": "Some of these results are doubtful; see the notes after them.", "values": {"sites": {"La1": {"Vzz_1e21_V_per_m2": 1.46, "asymmetry": 0.31, "Vzz_axis": "along b", "isotope": "139La", "quadrupole_coupling_size_MHz": 7.28, "highest_NQR_line_MHz": 1.54}, "La2": {"Vzz_1e21_V_per_m2": -2.5, "asymmetry": 0.99, "isotope": "139La", "quadrupole_coupling_size_MHz": 12.5, "highest_NQR_line_MHz": 2.39}, "Fe": {"Vzz_1e21_V_per_m2": -1.5, "asymmetry": 0.25}, "Sn1": {"Vzz_1e21_V_per_m2": 26.1, "asymmetry": 0.25}, "Sn2": {"Vzz_1e21_V_per_m2": -9.48, "asymmetry": 0.79}, "Sn3": {"Vzz_1e21_V_per_m2": -21.3, "asymmetry": 0.37}, "Sn4": {"Vzz_1e21_V_per_m2": 25.5, "asymmetry": 0.14}}}, "structure": {"cell": {"a": 4.614, "b": 4.668, "c": 17.598}, "sites": [["La", "2a", 0, 0, 0], ["La", "2b", 0.5, 0, 0.2095], ["Fe", "2a", 0, 0, 0.7991], ["Sn", "2a", 0, 0, 0.3638], ["Sn", "2a", 0, 0, 0.6527], ["Sn", "2b", 0.5, 0, 0.5463], ["Sn", "2b", 0.5, 0, 0.8619]], "relaxed_in": "r²SCAN", "starting_structure": "a calculated one from the Materials Project"}, "ground_state": {"method": "r²SCAN", "program": "dft", "energy_above_hull_meV_per_atom": 47, "magnetic_order": "antiferromagnetic"}, "notes_on_the_results": {"notes": ["At Fe, Sn1, Sn2, Sn3 and Sn4, a coarser mesh of k-points may change the gradient by up to a quarter, or by 0.04 × 10²¹ V/m² where it is small.", "Where the asymmetry is near 1, Vzz's sign and axis say little."]}, "run_times": {"this_property": ["r²SCAN single point with electric field gradients, 2 runs (14 atoms, spin-polarised): 84 s (252 k-points) and 2.1 min (490 k-points) on 16 vCPUs (AMD EPYC)."]}}